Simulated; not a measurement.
{"fragment": "AlH(CH3)", "formula": "AlCH4", "covered_by": "CH3*, 7 in the cell, or 7.5 a nm²", "face": "NiAl(110)", "about": "Part of a network of reactions for the thermal atomic layer deposition of NiAl on itself. The slab was cut from the crystal at rev-vdW-DF2's lattice (a = 2.881 Å), and is 6.2 Å thick, with its lowest 50% of atoms held and Al and Ni outermost. In rev-vdW-DF2 it had the lowest surface energy of 8 endings of 5 low-index faces that aren't polar, each in its smallest cell, at chemical potentials midway between those of the film's equilibria with its two neighbouring solids. In rev-vdW-DF2's tests of this slab with Cl, CO and an adatom, a finer k-mesh than the energies' moved an energy of adsorption by up to 0.02 eV (1.2%), a wider cell (where the site was the same) by 0.01 eV (1.1%), and more held layers by 0.04 eV (2.9%), where the percentages are of those energies' mean size.", "method": "Plane-wave PAW DFT in our DFT code. rev-vdW-DF2 made the structures and vibrations, from starts that learned potentials proposed, and r²SCAN+rVV10, optB88-vdW and RPBE are single points on those structures. optB88-vdW is close kin to rev-vdW-DF2, so their agreement shows little. RPBE has no dispersion, so it binds large fragments too weakly, to the slab and to each other. A star marks what is adsorbed. Energies are electronic, with no zero-point energy unless they say so. PET-MAD ran with D3 dispersion. The slab is Al32Ni32, with its lowest 32 atoms held, in a cell of 0.94 nm² by 22.5 Å, with a dipole correction. Its k-mesh is 2×2 shifted for structures and 3×3 for energies, which are extrapolated from a Gaussian smearing of 0.2 eV. Each energy had a search for lower electronic states. rev-vdW-DF2's also tested for a magnet, and the other methods have spin only where it found one. In a bond or a structure the slab's atoms are marked (s) and the layer's (l), and z is from the slab's highest atom under the layer alone. Atoms count as bonded within 1.22 times the sum of their covalent radii plus 0.1 Å, and hollows of different stacking aren't told apart. Wavenumbers are with the slab held still, so by the reduced mass the stretch of a bond to one of its atoms is too low, by up to about half where that atom is much the lighter. The layer is held still too, so the stretch of a heavy atom's bond to one of its light atoms can be several times too low. The layer's copies are spectators, and whatever the equation names is added to them. Every structure has that same count, which stay whole on the slab but are arranged anew, and its energy is taken against the layer alone, as its own search arranged it, which needn't be the lowest way. What is added can squeeze the spectators into the rest of a small cell, which can cost more than on a wide face at this coverage. Only a metal atom that is added, bare or in a complex, may bond to spectators, and not if one of its ligands is their like. Any other bond to one counts as another species, and so as another step. Whether such a layer would form, or last at a process's temperature, isn't tested here.", "the_layer_alone_in_rev-vdW-DF2": {"copies_by_their_bonds": {"C to 1 Al and 2 Ni": 4, "C to 1 Al": 3}}, "known_errors": ["Against 9 binding energies of H, O and small molecules on Ru, Rh and Ir, derived from measurements, the mean absolute error was 0.33 eV (29% of the mean size) in rev-vdW-DF2, 0.49 (43%) in r²SCAN+rVV10, 0.33 (29%) in optB88-vdW and 0.29 (25%) in RPBE. In rev-vdW-DF2, all of them were too strong. RPBE's error is mostly that of NH₃ and two alkanes, which it binds too weakly or not at all. In rev-vdW-DF2, 7 differences between them of over 0.2 eV (0.61 on average) were 25% off, and 100% had the right sign. So rev-vdW-DF2 missed our pass mark (0.2 eV and 25%, with differences under 50% off and 85% right in sign). Trends between faces are barely tested. No measured case had a halogen, a precursor or a large ligand, or was on Mo or a compound.", "In all 26 whole reactions that were checked against tabulated enthalpies (of metal halides, carbonyls and RuO₄), all four methods put the way from the gaseous precursor to the film too far uphill, by a mean 1.6 to 1.9 eV a molecule (47% to 57% of the mean size). Their spread doesn't show this error, and how it's shared among the steps is unknown.", "That check is of clean faces. Among spectators only two values were checked, water's binding among O on Ru and CO's barrier to burning among O on Rh (with 0.44 of a layer, against the measured 0.5), and the mean absolute error was 0.18 eV (20% of the mean size) in rev-vdW-DF2, 0.33 (37%) in r²SCAN+rVV10, 0.18 (21%) in optB88-vdW and 0.27 (30%) in RPBE. These are too few for a pass.", "A lower arrangement may exist. A fragment that is no step's reactant has seldom had such a start.", "Of 161 random states and tops on covered faces, a search twice as long from another seed found one lower by over 0.1 eV for 29 (18%), by 1.12 eV at most, and only a higher one for 25. It found one for 1 of the 2 that had none.", "In 14 random cases with no spin in the narrower cells, VASP's r²SCAN+rVV10 gave the saddles' heights over their two ends within 0.008 eV of this program's on average (1.0% of their mean size), and 0.04 eV at worst."], "search": "The learned potential PET-MAD relaxed 72 starts, and then 32 changes to the lowest. Some were set aside, as a spectator rose out of contact with the slab (34 starts); it bonded to a spectator (8 starts); it broke up (1 start). Another learned potential relaxed the lowest again. DFT relaxed 3 of the proposed structures.", "reaction": "Al(solid) + CH4(g) → AlH(CH3)*", "its_energy_eV": {"covered": {"rev-vdW-DF2": -0.27, "r²SCAN+rVV10": -0.4, "optB88-vdW": -0.34, "RPBE": 0.48, "range": "0.88 eV, 236% of their mean size (0.13 eV without RPBE)", "signs": "differ, but only by RPBE's"}, "clean": {"rev-vdW-DF2": -0.49, "r²SCAN+rVV10": -0.67, "optB88-vdW": -0.54, "RPBE": -0.11}}, "rise_from_the_clean_face_eV": {"rev-vdW-DF2": 0.22, "r²SCAN+rVV10": 0.27, "optB88-vdW": 0.2, "RPBE": 0.59, "range": "0.39 eV, 122% of their mean size (0.07 eV without RPBE)", "signs": "agree"}, "in_rev-vdW-DF2": {"bonded": "Al to 2 Al and 2 Ni; H to 1 Ni", "bonded_on_the_clean_face": "Al to 2 Al and 2 Ni; H to 1 Ni", "bonds_to_the_slab_Å": {"Al1–Ni(s)": [2.35, 2.41], "Al1–Al(s)": [2.71, 2.83], "H6–Ni(s)": [1.54]}, "own_bonds_Å": {"Al1–C2": 1.97, "C2–H3": 1.1, "C2–H4": 1.1, "C2–H5": 1.1, "Al1–H6": 1.84}, "bader_charge_e": 0.63, "bader_charges_e": {"Al1": 1.78, "C2": -0.72, "H3": 0.01, "H4": 0.01, "H5": 0.01, "H6": -0.45}, "work_function_eV": {"the_layer_alone": 4.27, "with_it": 4.24}, "wavenumbers_cm-1": "74 115 127 182 189 242 493 616 632 659 940 1175 1392 1394 1721 2930 2998 3026", "to_the_nearest_spectators_Å": ["Al1–H(l) 2.72", "Al1–H(l) 2.82", "Al1–H(l) 3.05"], "structure_Å": "Al1 0.00 0.00 1.54; C2 0.01 0.05 3.51; H3 -1.00 0.16 3.91; H4 0.64 0.86 3.90; H5 0.41 -0.91 3.89; H6 -1.13 -1.41 1.21; Al(s) 1.52 -1.17 -0.38; Al(s) -1.79 1.16 -0.31; Ni(s) -0.98 -1.19 -0.31; Ni(s) 0.66 1.11 -0.41; H(l) -2.26 1.46 1.91; H(l) -0.41 2.62 2.52; H(l) -2.83 -0.61 2.50"}, "run_times": ["a search for a fragment's layers with the learned potential PET-MAD (128 atoms): 3,520 s on 16 vCPUs (AMD EPYC).", "anneals by molecular dynamics, and relaxations with a learned potential, and not DFT (92 atoms): 120 s on one shared H100.", "relaxations with a learned potential, and not DFT, 2 runs (92 to 98 atoms): 2 s each on one shared H100.", "rev-vdW-DF2 relaxation of a slab in our DFT code, 8 runs (92 to 98 atoms): 35 to 154 s each on 16 vCPUs (AMD EPYC, Intel Xeon).", "rev-vdW-DF2 single point on a slab in our DFT code, with a search for lower electronic states, 5 runs (92 to 98 atoms): 15 to 224 s each on 16 vCPUs (AMD EPYC, Intel Xeon).", "a search for a fragment's poses with the learned potential PET-MAD (70 atoms): 159 s on 16 vCPUs (AMD EPYC).", "a search for a fragment's poses among spectators with the learned potential PET-MAD (98 atoms): 619 s on 16 vCPUs (Intel Xeon).", "r²SCAN+rVV10 single point on a slab in our DFT code, with a search for lower electronic states, 3 runs (92 to 98 atoms): 88 to 140 s each on 16 vCPUs (AMD EPYC, Intel Xeon).", "optB88-vdW single point on a slab in our DFT code, with a search for lower electronic states, 3 runs (92 to 98 atoms): 28 to 35 s each on 16 vCPUs (AMD EPYC).", "RPBE single point on a slab in our DFT code, with a search for lower electronic states, 3 runs (92 to 98 atoms): 21 to 39 s each on 16 vCPUs (AMD EPYC).", "rev-vdW-DF2 force constants of an adsorbate by finite differences in our DFT code (98 atoms): 469 s on 16 vCPUs (AMD EPYC)."]}